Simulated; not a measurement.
{"subject": "Diffusion of one Ru adatom on Cu(100) with Ni in a quarter of its top layer", "series": ["Adatoms on Cu(100) with Ni in a quarter of its top layer, in which the adatom changes", "Ru adatoms on Cu(100), with a solute in a quarter of its top layer, in which the solute changes"], "substrate": "The cell has Cu₇₆Ni₄ and one adatom, in 10.07 × 10.07 Å at 90°, and is 22.6 Å high. It was cut from the fcc crystal (a = 3.561 Å in r²SCAN+rVV10), with close-packed rows along x, and its lowest 32 atoms are held. The added element's arrangement is a chosen model, p(2×2), and wasn't compared with others, such as mixed, clustered or misfitted ones. The clean slab was relaxed in each semilocal method, also from one random shake, which found nothing lower by over 0.02 eV. No other reconstruction was tried, whatever the real face does.", "method": {"r²SCAN+rVV10": "Plane-wave PAW in the DFT code, with a cutoff of 510 eV (the middle of a smooth one), 3 × 3 k-points centred on Γ, Gaussian smearing of 0.15 eV extrapolated to zero, and a dipole correction. Spin is collinear, with a free moment. Each site and saddle is converged to 0.03 eV/Å on DFT's own forces, and each saddle's DFT curvature along its path is negative or nearly zero, unless a doubt says otherwise. Forces had an SCF tolerance of 1e-6 eV an atom, which is looser than the default. Each energy had the default, and the program's search for lower electronic states.", "PBEsol": "Converged in the same way at its own lattice constant (+0.1%), with a cutoff of 420 eV. Its points began at r²SCAN+rVV10's, and it had no search of its own for other sites or paths.", "RPBE": "Converged in the same way at its own lattice constant (+3.2%), with a cutoff of 420 eV. Its points began at r²SCAN+rVV10's, and it had no search of its own for other sites or paths.", "search": "The learned potential PET-OMat-S v1.0.0, corrected to this case's 20 r²SCAN+rVV10 points, proposed the structures. From 9 unlike places it found 1 site and traced 2 paths between sites, and 5 exchanges with one surface atom, of which DFT followed the lowest if it came within about 0.6 eV of the hops. Every energy here is DFT's, but which sites a saddle joins, and the stability of each point in other directions, rest on that corrected potential.", "left_out": "The energies have no zero-point or thermal part, and no spin–orbit coupling. The cell is neutral, and the surface has no defects but those named."}, "known_errors": ["No measurement on a strained, capped, alloyed or partly covered metal was compared. Against 87 measured barriers on flat faces, mostly of metals, r²SCAN+rVV10's median error is 26% (0.08 eV), more often too high than too low, which misses our mark of 20%. Between cases that share an adatom or a substrate and differ by over 0.1 eV, it has the right order in 169 of 186 pairs, with a mean error of 47% of the mean difference. The measurements have errors too, and those of different laboratories sometimes differ severalfold. On the 67 that all three have, the median errors are 25% in r²SCAN+rVV10, 26% in PBEsol and 19% in RPBE.", "Against 26 measured adsorption energies of metal atoms, nearly all on metals, r²SCAN+rVV10's median error is 26% (0.53 eV; always guessing the measured median gives 15%), and it binds too strongly in 21. That misses our mark of 10%.", "A harder search from other starts, begun on another potential, was made for 24 random cases of this sort. It changed none of 31 barriers by over 0.03 eV, and 2 more had a value in only one of the searches. Rearranged structures are only met by chance, and it met one over 0.1 eV below the usual search's lowest in 1 of those cases. In one its lowest site was 1.6 eV (20%) higher.", "In 15 random cases on flat metals, two more layers with a finer k-mesh and more vacuum changed barriers by a mean of 0.01 eV (2% of their mean size) and at most 0.03 eV, and adsorption energies by a mean of 0.04 eV (1% or less of their mean size) and at most 0.14 eV. In 1 case the larger cell gave no barrier. In one more the two cells' lowest sites were unlike structures, 2.8 eV apart.", "In 11 random cases on flat metals, a wider cell changed barriers by a mean of 0.01 eV (3% of their mean size) and at most 0.07 eV, and adsorption energies by a mean of 0.04 eV (1% of their mean size) and at most 0.11 eV. In one more the two cells' lowest sites were unlike structures, 1.1 eV apart."], "meanings": "An adsorption energy is from the clean slab and the free atom, and is negative where the atom binds. A barrier for hopping is the highest saddle on the lowest route that was found from the adatom's lowest site to a copy of it, less that site's energy. A structure counts as rearranged, and not as a site, if an atom of the slab has left its place, or if the adatom lies over 2 Å below where it would touch the slab from above (by covalent radii). In an exchange the adatom takes a surface atom's place, and that atom becomes the adatom. Its barrier also counts from the lowest site.", "energies_eV": {"barrier for hopping, in the easiest direction": {"r²SCAN+rVV10": 1.176, "PBEsol": 1.301, "RPBE": 1.16}, "barrier for exchange with a surface atom": {"r²SCAN+rVV10": 0.863, "PBEsol": 0.689, "RPBE": 0.628}, "adsorption energy": {"r²SCAN+rVV10": -4.302, "PBEsol": -4.901, "RPBE": -3.569}}, "agreement_between_methods": ["The barrier for hopping spans 0.141 eV among these 3 methods, or 12% of their mean size.", "The adsorption energy spans 1.332 eV among these 3 methods, or 31% of their mean size.", "Of the easiest hop and exchange, exchange is lower in r²SCAN+rVV10, PBEsol and RPBE.", "They agree on the sign of each energy that more than one of them gives."], "rates_per_second": {"about": "At 25, 100, 250 and 400 °C, for crossing one copy of that saddle from the site that its barrier counts from, by transition-state theory with no tunnelling or recrossing. Every method takes r²SCAN+rVV10's prefactors, which treat the adatom alone, on a held slab, as a quantum harmonic oscillator. The prefactors haven't been checked against measurements, and an error of 0.1 eV in a barrier changes a rate 49-fold at 25 °C and 5.6-fold at 400 °C.", "hopping, in the easiest direction": {"prefactor": "4.4e12, 4.4e12, 4.3e12, 4.3e12 (from vibrations of 3.7, 3.8 and 5.0 THz at the site, and 3.4 and 4.8 THz across the saddle)", "r²SCAN+rVV10": "5.8e-8, 5.7e-4, 2.0e1, 6.8e3", "PBEsol": "4.5e-10, 1.2e-5, 1.3e0, 7.8e2", "RPBE": "1.1e-7, 9.4e-4, 2.9e1, 8.9e3", "fastest_over_slowest": "2.4e2, 80, 23, 11"}, "exchange with a surface atom": {"prefactor": "4.4e12, 4.4e12, 4.3e12, 4.3e12 (assumed to be that for hopping in the easiest direction, so these rates may be tenfold off or more)", "r²SCAN+rVV10": "1.1e-2, 9.6e0, 2.1e4, 1.5e6", "PBEsol": "9.9e0, 2.2e3, 1.0e6, 3.0e7", "RPBE": "1.1e2, 1.4e4, 3.9e6, 8.6e7", "fastest_over_slowest": "9.4e3, 1.5e3, 1.8e2, 57"}}, "routes_in_r²SCAN+rVV10": {"barrier for hopping, in the easiest direction": "Routes of this height span the whole plane. On the corrected potential one of them has 2 moves, of 2.3 and 2.8 Å, and advances by (0.0, 5.0) Å.", "barrier for exchange with a surface atom": "On the corrected potential the Ni atom that is pushed out ends 3.4 Å from where the adatom was."}, "sites_and_saddles_in_r²SCAN+rVV10": {"lowest site": {"place": "a fourfold hollow", "nearest_neighbours_A": "1 Ni at 2.29, 2 Cu at 2.44, 1 Cu at 2.49", "height_over_the_clean_slab's_outermost_atom_A": 1.55, "most_displaced_atom_of_the_slab": "Cu, by 0.13 Å", "adatom's_Bader_charge_e": -0.01, "adatom's_Hirshfeld_moment_muB": 2.34, "cell's_moment_muB": 3.35, "change_in_the_work_function_eV": -0.31, "atoms_around_the_adatom_A": "Ru 0.00 0.00 0.00; Ni 1.17 1.17 -1.59; Cu 1.21 -1.48 -1.51; Cu -1.48 1.21 -1.52; Cu -1.40 -1.40 -1.50; Cu -0.12 -0.12 -3.24; Cu -0.13 2.40 -3.28; Cu 2.40 -0.13 -3.28; Cu 3.65 1.14 -1.56; Cu 1.14 3.65 -1.56"}, "saddle of the hop": {"energy_over_the_lowest_site_eV": 1.176, "place": "a bridge", "nearest_neighbours_A": "1 Cu at 2.34, 1 Cu at 2.36", "height_over_the_clean_slab's_outermost_atom_A": 1.78, "most_displaced_atom_of_the_slab": "Cu, by 0.20 Å", "adatom's_Bader_charge_e": 0.1, "adatom's_Hirshfeld_moment_muB": 2.66, "cell's_moment_muB": 3.12, "change_in_the_work_function_eV": -0.39, "adatom's_rough_share_of_the_motion_along_the_path": 0.9, "atoms_around_the_adatom_A": "Ru 0.00 0.00 0.00; Cu 0.00 1.34 -1.91; Cu 0.00 -1.45 -1.87; Ni 2.45 1.18 -1.78; Ni -2.46 1.18 -1.78; Cu -2.47 -1.31 -1.71; Cu 2.47 -1.31 -1.71; Cu -1.27 -0.06 -3.53; Cu 1.27 -0.06 -3.53; Cu 0.00 3.75 -1.79"}, "saddle of the exchange": {"energy_over_the_lowest_site_eV": 0.863, "nearest_neighbours_A": "1 Ni at 2.18, 2 Cu at 2.35, 1 Cu at 2.61, 1 Cu at 2.67", "height_over_the_clean_slab's_outermost_atom_A": 0.86, "most_displaced_atom_of_the_slab": "Ni, by 1.32 Å, with its neighbours 1 Ru at 2.18, 2 Cu at 2.23, 1 Cu at 2.39, 1 Cu at 2.47 Å", "adatom's_Bader_charge_e": -0.03, "adatom's_Hirshfeld_moment_muB": 1.9, "cell's_moment_muB": 2.94, "change_in_the_work_function_eV": -0.01, "adatom's_rough_share_of_the_motion_along_the_path": 0.31, "atoms_around_the_adatom_A": "Ru 0.00 0.00 0.00; Ni 1.53 1.53 -0.27; Cu 0.80 -2.04 -0.85; Cu -2.04 0.80 -0.85; Cu -0.53 -0.53 -2.50; Cu -1.80 -1.80 -0.80; Cu 1.94 -0.47 -2.43; Cu -0.47 1.94 -2.43; Cu 0.60 3.49 -0.80; Cu 3.49 0.60 -0.80; Cu 2.00 2.00 -2.56; Cu 3.27 -1.85 -0.85; Cu -1.85 3.27 -0.85; Cu -0.54 -3.05 -2.62; Cu -3.05 -0.54 -2.62"}, "end of the exchange": {"nearest_neighbours_A": "1 Ni at 2.31, 2 Cu at 2.54, 3 Cu at 2.56, 1 Cu at 2.59, 2 Cu at 2.63", "height_over_the_clean_slab's_outermost_atom_A": 0.11, "most_displaced_atom_of_the_slab": "Ni, by 2.40 Å, with its neighbours 1 Ru at 2.31, 2 Cu at 2.39, 1 Cu at 2.40 Å", "place": "in the place of the atom that it pushed out", "adatom's_Bader_charge_e": -0.12, "adatom's_Hirshfeld_moment_muB": 1.38, "cell's_moment_muB": 2.34, "change_in_the_work_function_eV": -0.17, "atoms_around_the_adatom_A": "Ru 0.00 0.00 0.00; Ni 1.27 1.27 1.45; Cu 0.03 -2.54 -0.10; Cu -2.54 0.03 -0.10; Cu -1.22 1.29 -1.84; Cu 1.29 -1.22 -1.84; Cu -1.24 -1.24 -1.87; Cu 1.30 1.30 -1.82; Cu 2.63 0.02 -0.07; Cu 0.02 2.63 -0.06; Cu -2.47 -2.47 -0.10; Cu -2.48 2.54 -0.10; Cu 2.54 -2.48 -0.10; Cu 0.03 0.03 -3.63; Cu 2.58 2.58 -0.07"}}, "clean_surface": {"work_function_eV": {"r²SCAN+rVV10": 4.73, "PBEsol": 4.77, "RPBE": 4.43}, "top_layer's_d_band_centre_from_the_Fermi_level_eV": {"r²SCAN+rVV10": {"Cu": -2.42, "Ni": -1.01}}}, "free_atom": {"moment_muB": {"r²SCAN+rVV10": 4.0, "PBEsol": 4.0, "RPBE": 4.0}}, "run_times": ["r²SCAN+rVV10 relaxation of a bulk metal in the DFT code (1 atoms): 8 s on 8 vCPUs (AMD EPYC).", "r²SCAN+rVV10 relaxation of a clean slab (80 atoms): 685 s on 16 vCPUs (AMD EPYC).", "search for sites and paths on the learned potential PET-OMat-S v1.0.0 (81 atoms): 103 s on 8 vCPUs (Intel Xeon).", "r²SCAN+rVV10 single points that steer the search in the DFT code, 6 runs (81 atoms): 228 to 1,909 s each on 16 vCPUs (AMD EPYC, Intel Xeon).", "search for sites and paths on the learned potential PET-OMat-S v1.0.0, corrected to the DFT points so far, 2 runs (81 atoms): 132 to 215 s each on 8 vCPUs (AMD EPYC, Intel Xeon).", "r²SCAN+rVV10 points that settle a minimum, and its search for lower states, in the DFT code, 2 runs (81 atoms): 684 to 1,374 s each on 16 vCPUs (AMD EPYC).", "r²SCAN+rVV10 points that settle a saddle, and its search for lower states, in the DFT code, 2 runs (81 atoms): 872 to 1,294 s each on 16 vCPUs (Intel Xeon).", "r²SCAN+rVV10 single point of a clean slab, with the search for lower states, in the DFT code (80 atoms): 947 s on 16 vCPUs (AMD EPYC).", "r²SCAN+rVV10 states of a free atom in the DFT code (1 atoms): 43 s on 8 vCPUs (AMD EPYC).", "r²SCAN+rVV10 single points for the adatom's vibrations in the DFT code, 2 runs (81 atoms): 733 to 888 s each on 16 vCPUs (AMD EPYC).", "PBEsol relaxation of a bulk metal in the DFT code (1 atoms): 7 s on 8 vCPUs (AMD EPYC).", "PBEsol relaxation of a clean slab, 2 runs (80 atoms): 30 to 460 s each on 16 vCPUs (AMD EPYC).", "PBEsol single point of a clean slab, with the search for lower states, in the DFT code (80 atoms): 374 s on 16 vCPUs (AMD EPYC).", "PBEsol states of a free atom in the DFT code (1 atoms): 14 s on 8 vCPUs (AMD EPYC).", "PBEsol points that settle a minimum, and its search for lower states, in the DFT code (81 atoms): 691 s on 16 vCPUs (AMD EPYC).", "PBEsol points that settle a saddle, and its search for lower states, in the DFT code, 2 runs (81 atoms): 565 to 1,097 s each on 16 vCPUs (AMD EPYC, Intel Xeon).", "RPBE relaxation of a bulk metal in the DFT code (1 atoms): 6 s on 8 vCPUs (AMD EPYC).", "RPBE relaxation of a clean slab, 2 runs (80 atoms): 40 to 289 s each on 16 vCPUs (AMD EPYC).", "RPBE single point of a clean slab, with the search for lower states, in the DFT code (80 atoms): 392 s on 16 vCPUs (AMD EPYC).", "RPBE states of a free atom in the DFT code (1 atoms): 16 s on 8 vCPUs (AMD EPYC).", "RPBE points that settle a minimum, and its search for lower states, in the DFT code (81 atoms): 383 s on 16 vCPUs (AMD EPYC).", "RPBE points that settle a saddle, and its search for lower states, in the DFT code, 2 runs (81 atoms): 491 to 516 s each on 16 vCPUs (AMD EPYC)."]}